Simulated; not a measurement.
{"formula": "Al2SiO4(OH)2", "space_group": "Pnma", "property": "the elastic constants, and the bulk, shear and Young's moduli, in a hybrid", "method": {"name": "small strains in a hybrid, starting from the crystal as relaxed in B3LYP", "program": "dft", "run_in": "B3LYP", "as_run": ["The DFT code strained the relaxed crystal in B3LYP. Its stresses are corrected for a coarse k-mesh by runs of r²SCAN."], "in_general": "The crystal is strained slightly along each independent direction, in the hybrid that relaxed it and its own magnetic order. Each cell's atoms are relaxed on a coarse k-mesh, and r²SCAN's change of stress on a fine one corrects for that, except in a magnetic or correlated insulator, or where a strain nearly closes r²SCAN's gap. The moduli are Hill's means at 0 K. The DFT code relaxes the crystal and each strained cell's atoms, and gives the stresses. Our own scripts combine them and fit the constants.", "caveats": ["The real crystal has each H in one of two places at random. This is an ordered model of it."]}, "notes": ["The DFT code strained the relaxed crystal in B3LYP. Its stresses are corrected for a coarse k-mesh by runs of r²SCAN."], "structure": {"cell": {"a": 9.002, "b": 8.613, "c": 4.703}, "sites": [["Al", "8d", 0.1304, 0.0808, 0.0951], ["H", "8d", 0.2227, 0.1341, 0.5481], ["Si", "4c", 0.4398, 0.25, 0.896], ["O", "4c", 0.0318, 0.25, 0.3008], ["O", "4c", 0.256, 0.25, 0.9344], ["O", "8d", 0.0085, 0.5966, 0.2083], ["O", "8d", 0.2492, 0.5603, 0.9061]], "relaxed_in": "B3LYP", "starting_structure": "a calculated one from the Open Quantum Materials Database"}, "values": {"bulk_modulus_in_GPa": 155, "shear_modulus_in_GPa": 105, "Young's_modulus_in_GPa": 258}, "notes_on_the_results": {"notes": ["Elastic constants in GPa (atoms relaxed under strains of about 1%, x along a and y in the plane of a and b): C₁₁ = 344, C₁₂ = 81.4, C₁₃ = 117, C₂₂ = 268, C₂₃ = 64.6, C₃₃ = 278, C₄₄ = 104, C₅₅ = 122, C₆₆ = 95.8.", "A polycrystal, by Hill's mean: bulk modulus 155 GPa, shear modulus 105 GPa, Young's modulus 258 GPa, Poisson's ratio 0.22.", "Held at B3LYP's lattice and not its own, and with its atoms relaxed, r²SCAN gives a bulk modulus of 151 GPa and a shear modulus of 106 GPa."]}, "run_times": {"this_calculation": ["r²SCAN relaxation in a fixed cell for the elastic constants, 7 runs (44 atoms, 54 k-points): from 14 s (5 steps) to 24 s (9 steps) on 16 vCPUs (AMD EPYC), summing to 2.2 min.", "B3LYP relaxation in a fixed cell for the elastic constants, 6 runs (44 atoms, 8 k-points): from 18 s (3 steps) to 83 s (6 steps) on 16 vCPUs, summing to 3.7 min.", "r²SCAN single point for the elastic constants, 6 runs (44 atoms, 8 k-points): 6 s each on 4 vCPUs (AMD EPYC), summing to 36 s.", "r²SCAN single point for the elastic constants, 6 runs (44 atoms, 54 k-points): 6 to 22 s each on 16 vCPUs, summing to 54 s.", "Together these used 1.9 vCPU-hours."]}}